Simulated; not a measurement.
{"formula": "InGa3O6", "space_group": "Cm", "property": "point defect", "of": {"defect": "interstitial O"}, "method": {"name": "r²SCAN supercell at one k-point, searched from several starting structures in PBEsol, corrected for its size, and set against HSE06's band edges", "program": "VASP 6.6.1, with our DFT code for the band edges and the permittivity, and pydefect 0.10.1 for the correction", "known_error": "This sort of defect wasn't checked systematically, but donors' levels deeper than 0.1 eV were 0.4 eV from measured ones on average, and anion vacancies' 0.6 eV; formation energies were 0.5 eV off for Schottky and Frenkel pairs, nearly all in halides, and a like calculation of neutral oxygen vacancies was 0.8 eV off."}, "notes": ["Charges from +4 to −2 were calculated, in a supercell of 90 atoms whose images lie 9.5 Å apart. There, at one mean-value k-point, away from Γ, VASP relaxed 23 defect structures with PBEsol, and then, with r²SCAN, the best at each charge that the defect held. A relaxation stops, often at its first step in the second functional, once it is predicted to gain under 4 meV more in the first or 8 meV in the second, and that gain is counted. One that runs out of steps may have up to 50 meV left. The size correction (after Kumagai and Oba) uses a static permittivity of 10.1 to 19.0 by axis.", "Each charge's spin was chosen at a k-point that splits degenerate levels, and in PBEsol unless another came close there, so a higher one may be the true one. Only its likeliest places were calculated, so a lower one may have been missed. Only the nearest neighbours are listed, so longer bonds may be left out.", "The remaining notes are on the crystal's structure and ground state.", "The gap of an oxide of Zn, Cd, In or tetravalent Sn in r²SCAN is often half the real one."], "caution": "Some of these results are doubtful; see the notes after them.", "structure": {"cell": {"a": 11.506, "b": 3.174, "c": 6.763, "beta": 109.02}, "sites": [["In", "2a", 0, 0, 0], ["Ga", "2a", 0.2506, 0, 0.656], ["Ga", "2a", 0.4943, 0, 0.5226], ["Ga", "2a", 0.7876, 0, 0.2452], ["O", "2a", 0.3602, 0, 0.9164], ["O", "2a", 0.3065, 0, 0.4133], ["O", "2a", 0.6669, 0, 0.5822], ["O", "2a", 0.6329, 0, 0.074], ["O", "2a", 0.9572, 0, 0.291], ["O", "2a", 0.9924, 0, 0.6826]], "relaxed_in": "r²SCAN", "starting_structure": "a calculated one from the Alexandria database"}, "values": {"stable_charges": null, "transition_levels": null, "formation_energy_with_fermi_level_at_valence_band_top_eV": null, "formation_energy_with_fermi_level_in_mid_gap_eV": null}, "ground_state": {"method": "r²SCAN", "program": "our DFT code", "energy_above_hull_meV_per_atom": 96, "magnetic_order": "none"}, "notes_on_the_results": {"notes": ["The perfect crystal gains by a distortion that a defect or a carrier set off in another calculation, so it is probably unstable at 0 K, and these numbers are for the undistorted form.", "The band edges are HSE06's, by our DFT code, 3.3 eV apart. Aligned by the mean electrostatic potential, HSE06's valence-band top lies 0.72 eV below r²SCAN's, and its conduction-band bottom 0.29 eV above r²SCAN's, whose gap is 2.33 eV with the supercell's settings. Unless it is said below, a deep level stays put while those edges move, so its depth changes by that edge's shift.", "The defect's levels aren't settled, since at a charge of +4 the whole cell rearranged. Started from the same rearrangement, the perfect supercell gains nothing that matters in PBEsol, so the rearrangement is the defect's own, and reaches too far for this cell.", "The study goes on without counting those runs of the defect, so none of the numbers below is settled. As the Fermi level rises through the gap, the defect's charge goes from +1 to 0, then −2. (+1/0) lies 0.74 eV above the valence-band top and 2.61 eV below the conduction-band bottom. (0/−2) lies 2.09 eV above the valence-band top and 1.26 eV below the conduction-band bottom. It takes more than one electron at once (negative U), and there the charge −1 lies 0.15 eV higher.", "At a charge of −2, it has 3 Ga at 1.82 to 1.92 Å, and one O atom has moved 0.9 Å away from it. At a charge of 0, it has 1 O at 1.46 Å. At a charge of +1, with one unpaired electron and 68% of the atoms' spin on two O, it has 1 O at 1.37 Å.", "Formation energy, not settled: 1.85 eV with the Fermi level in mid-gap (1.11 eV at the valence-band top and −0.66 eV at the conduction-band bottom), under the conditions of growth that favour the defect most, with a chemical potential, counted from the element at 0 K, of −1.10 eV for O, in equilibrium with O₂ gas at 1000 K and 1 bar. Under the conditions that favour it least, it costs 1.99 eV more. Where the energy is below zero, the defect would form until it had moved the Fermi level. These energies put the crystal 96 meV per atom above its competing phases of other formulas, so it is taken as level with them, which narrows the chemical potentials' range or fixes them.", "At a charge of −2 the defect can capture a hole from the valence-band top, which frees 1.94 eV. Its luminescence isn't settled, since its levels aren't, so these numbers are only for information. The atoms then move, by 5.5 amu^½ Å in mass-weighted distance, and give 0.91 eV to phonons, so the emission peaks at 1.03 eV. Of that relaxation, 0.26 eV is the correction for the cell's size, mostly for the ions' polarisation beyond it. The motion and its forces are only those within the cell. By the forces that set off that motion, the phonons' mean energy is 32 meV, and so the Huang–Rhys factor is 28. That makes the band 0.40 eV wide at half its height in the cold, and 0.54 eV at 300 K. The two states' parabolas cross 0.29 eV up, which is the classical barrier to capture without light. Any error in HSE06's gap passes into these energies. This capture is at the level (−1/−2), 1.94 eV above the valence-band top and 1.41 eV below the conduction-band bottom. That isn't among the levels above, since the state at a charge of −1 misses being stable by 0.15 eV where it comes nearest. In that state, with one unpaired electron and 84% of the atoms' spin on two O, it has 3 Ga at 1.88 to 1.98 Å and 1 O at 2.10 Å, and one Ga atom has moved 0.9 Å towards it.", "At a charge of +4 and +2 at least one starting structure didn't settle, or rearranged the whole cell, and is left out.", "The remaining notes are on the crystal's structure and ground state.", "The crystal's relaxation moved far from the starting structure."]}, "run_times": {"this_property": ["Our DFT code, r²SCAN single point (10 atoms, 96 k-points): 8 s on 4 vCPUs (AMD EPYC).", "Our DFT code, HSE06 single point with band energies (10 atoms, 96 k-points, bands at 3 k-points): 15 min on 16 vCPUs (AMD EPYC).", "Our DFT code, r²SCAN single point with band energies (10 atoms, 225 k-points, bands at 4 k-points): 11 s on 4 vCPUs (AMD EPYC).", "Our DFT code, r²SCAN DFPT Γ-point phonons, permittivity and Born charges with their ground state (10 atoms, 135 k-points, further k-points of its own for the field's response): 41 s on 16 vCPUs (AMD EPYC).", "pydefect, finite-size charge corrections, 28 runs: 2 to 5 s each on 4 vCPUs, summing to 75 s.", "Its runs, timed or not, include those on the perfect crystal, and any on an element, but not those behind its hull of competing phases."]}}